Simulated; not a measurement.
{"formula": "Sr3Mg6In5", "space_group": "Immm", "property": "Bader charges", "method": {"name": "r²SCAN, with Bader's analysis of the density", "program": "our DFT code", "known_error": "In our tests on over 100 crystals, our DFT code's and VASP's mean charges of an element differed by 0.01 e in the median, and by about 0.3 e at most, in perchlorates, where our DFT code's match a calculation with all the electrons."}, "notes": ["Sites are numbered by element in the order of the structure's list, and are given only where an element's atoms differ by 0.05 e or more.", "A Bader charge is not an oxidation state: in a salt it's usually smaller, and in an alloy it also counts how the atoms share the space.", "Our own script averages the atoms' charges, and gives any maximum of the density on a bond between two like atoms of a non-metal or metalloid to those atoms.", "Electrons between the atoms, as in an electride, count as an atom's unless the density has a maximum there."], "values": {"mean_charges_e": {"Sr": 1.3, "Mg": 1.24, "In": -2.27}, "charges_of_unlike_sites_e": {"Sr1": 1.35, "Sr2": 1.28, "Mg1": 1.28, "Mg2": 1.22, "In1": -2.82, "In2": -2.13}, "mean_basin_volumes_Å3": {"Sr": 21.8, "Mg": 10.8, "In": 50.5}}, "structure": {"cell": {"a": 4.962, "b": 10.586, "c": 14.588}, "sites": [["Sr", "2a", 0, 0, 0], ["Sr", "4i", 0, 0, 0.2878], ["Mg", "4h", 0, 0.18, 0.5], ["Mg", "8l", 0, 0.2834, 0.1445], ["In", "2d", 0.5, 0, 0.5], ["In", "8l", 0, 0.362, 0.3463]], "relaxed_in": "r²SCAN", "starting_structure": "a calculated one from the Alexandria database"}, "ground_state": {"method": "r²SCAN", "program": "our DFT code", "energy_above_hull_meV_per_atom": 4, "magnetic_order": "none"}, "run_times": {"this_property": ["Our DFT code, r²SCAN single point with Bader charges (14 atoms, 288 k-points): 12 s on 16 vCPUs (AMD EPYC)."]}}